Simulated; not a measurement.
{"formula": "MnGa2MoO6", "space_group": "C2/c", "property": "dielectric response", "method": {"name": "r²SCAN+U (U = 1.7 eV on Mn and 2.7 eV on Mo) finite displacements for the vibrations and the Born charges, by forces and Berry phases, and HSE06 perturbation theory for the electronic permittivity, at 0 K, in its magnetic order", "program": "dft", "known_error": "In our tests of this method on magnetic insulators in which HSE06 gave a value, most of them with a U, the electronic permittivity was typically 5% from the measured one (12 crystals, whose mean errors reached 10%), and the static one typically 7% (15, many measured at room temperature, whose mean errors reached 21%), but no tested crystal had a moment on a 4d or 5d metal."}, "notes": ["Perturbation theory here doesn't take r²SCAN with spin, so the electronic permittivity is HSE06's, on the same structure.", "The indices and the reflectance, at normal incidence, hold well below the gap and above the vibrations, and the polarisability is by Clausius and Mossotti's relation. A single permittivity is a mean over directions, and the single index and the reflectance follow from the mean electronic permittivity. The principal indices are listed lowest first, and the birefringence is their spread.", "Tensors have x along a and y in the plane of a and b, and a Born tensor is that of the atom at its site's listed position, with a row for each direction of the field. An element's sites are numbered in the structure's order.", "The listed frequencies are harmonic, at Γ and transverse, with each degenerate set given once. Stability away from Γ wasn't calculated.", "The remaining notes are on the crystal's structure and ground state.", "The gap in r²SCAN+U may be too narrow, but a U on Mo or W can also open a gap in a crystal that is really a metal.", "r²SCAN+U can choose the wrong magnetic order, or give one to a crystal that really has none."], "caution": "Some of these results are doubtful; see the notes after them.", "structure": {"cell": {"a": 9.718, "b": 9.221, "c": 5.307, "beta": 99.38}, "sites": [["Mn", "4e", 0, 0.086, 0.25], ["Ga", "8f", 0.1902, 0.407, 0.3017], ["Mo", "4e", 0, 0.7288, 0.25], ["O", "8f", 0.1081, 0.2613, 0.0984], ["O", "8f", 0.118, 0.1021, 0.6354], ["O", "8f", 0.1359, 0.4219, 0.623]], "relaxed_in": "r²SCAN+U (U = 1.7 eV on Mn and 2.7 eV on Mo)", "starting_structure": "a calculated one from the Alexandria database"}, "values": {"static_permittivity": 12.1, "electronic_permittivity": 4.22, "ionic_permittivity": 7.92, "refractive_index": 2.05, "principal_refractive_indices": [1.99, 2.01, 2.159], "birefringence": 0.169, "reflectance_below_the_gap": 0.119, "electronic_polarisability_Å3_per_formula_unit": 14.5, "static_permittivity_tensor": [[13.2, 0, -0.5], [0, 10.2, 0], [-0.5, 0, 13.0]], "electronic_permittivity_tensor": [[3.98, 0, 0.1], [0, 4.04, 0], [0.1, 0, 4.65]], "born_charges_e": [{"site": "Mn", "mean": 2.4, "tensor": [[1.87, 0, 0.03], [0, 2.8, 0], [-0.22, 0, 2.52]]}, {"site": "Ga", "mean": 3.07, "tensor": [[3.28, 0.01, 0.16], [-0.26, 2.76, -0.19], [0.22, 0.43, 3.18]]}, {"site": "Mo", "mean": 4.89, "tensor": [[4.41, 0, 0.06], [0, 4.29, 0], [0.42, 0, 5.97]]}, {"site": "O1", "mean": -2.28, "tensor": [[-1.72, -0.32, -0.71], [-0.31, -1.64, -0.2], [-0.78, -0.17, -3.47]]}, {"site": "O2", "mean": -2.22, "tensor": [[-2.66, 0.53, -0.02], [0.53, -2.3, -0.21], [-0.12, -0.18, -1.69]]}, {"site": "O3", "mean": -2.22, "tensor": [[-2.04, -0.72, 0.53], [-0.77, -2.37, -0.02], [0.58, 0.19, -2.26]]}], "infrared_active_frequencies_cm-1": [114, 135, 166, 177, 207, 224, 231, 247, 265, 281, 281, 303, 311, 318, 366, 382, 404, 456, 499, 516, 595, 602, 615, 631, 696, 713, 757], "permittivity_that_each_adds": [0.04, 0.91, 0.04, 0.41, 0.72, 0.14, 0.24, 0.02, 0.06, 0.19, 0.51, 0.17, 0.28, 0.02, 0.83, 0.66, 0.29, 0.32, 0.25, 0.79, 0.15, 0.71, 0.02, 0.04, 0.0, 0.08, 0.02], "other_optical_frequencies_cm-1": [94, 116, 132, 141, 155, 157, 162, 175, 235, 239, 245, 263, 275, 297, 320, 322, 350, 382, 387, 430, 464, 497, 530, 573, 594, 619, 652, 660, 701, 758], "highest_polar_longitudinal_frequency_cm-1": 800}, "ground_state": {"method": "r²SCAN+U", "program": "dft", "energy_above_hull_meV_per_atom": 56, "magnetic_order": "antiferromagnetic"}, "notes_on_the_results": {"notes": ["Of the 7.92 that the ions add to the mean permittivity, 0.91 comes from the vibration at 135 cm⁻¹ (kinetic energy 47% Ga, 36% O and 14% Mn), 0.83 from that at 366 cm⁻¹ (87% O) and 0.79 from that at 516 cm⁻¹ (86% O and 11% Ga). The polar vibrations' mean frequency, weighted by what each adds and taken over inverse squares, is 252 cm⁻¹.", "The lowest optical vibration's kinetic energy is 45% Ga, 26% Mn, 16% Mo and 12% O, and the highest one's 98% O.", "Where the gap without exact exchange is narrow or closed, as it is here, HSE06's electronic permittivity can be far off.", "The structure's symmetry forbids piezoelectricity.", "For comparison, the crystal was relaxed again and calculated wholly in PBEsol, with a U of 3.9 eV on Mn and 4.38 eV on Mo. Its volume there is the same. Its gap on the k-mesh is then 1.67 eV. That gives a mean electronic permittivity of 4.76 and a static one of 12.7, with the lowest vibration at 91 cm⁻¹. That relaxation, and any run in PBEsol with phonons or Berry phases, count in this record's times, but not in its values.", "The remaining notes are on the crystal's structure and ground state.", "In rougher runs, whose k-points may differ, another magnetic order lies only 1.7 meV per Mn or Mo atom above the one that is given, and has a gap in r²SCAN+U that is about 0.4 eV narrower."]}, "run_times": {"this_property": ["r²SCAN+U finite-difference Γ-point phonons with their ground state (20 atoms, 108 k-points, spin-polarised): 55 min on 16 vCPUs (Intel Xeon).", "r²SCAN+U single point with Berry-phase polarisation, 31 runs (20 atoms, 252 k-points, spin-polarised): 46 s to 2.6 min each on 16 vCPUs, summing to 63 min.", "HSE06 single point (20 atoms, 36 k-points, spin-polarised): 5.8 min on 16 vCPUs (Intel Xeon).", "HSE06 DFPT permittivity and Born charges with their ground state (20 atoms, 36 k-points, further k-points of its own for the field's response, spin-polarised): 10 min on 32 vCPUs (Intel Xeon).", "PBEsol+U single point, 4 runs (20 atoms, spin-polarised): from 21 s (24 k-points, light settings) to 32 s (48 k-points) on 4 vCPUs (Intel Xeon), summing to 1.7 min.", "PBEsol+U single point (20 atoms, 180 k-points, spin-polarised): 20 s on 16 vCPUs (AMD EPYC).", "PBEsol+U search for the lowest filling of the orbitals, 2 runs (20 atoms, 12 k-points, spin-polarised, light settings): 14 to 55 s each on 4 vCPUs.", "PBEsol+U relaxation (20 atoms, 48 k-points, spin-polarised, 5 steps): 15 s on 16 vCPUs (AMD EPYC).", "PBEsol+U single point with band energies, 2 runs (20 atoms, 180 k-points, spin-polarised): 20 s (bands at 31 k-points) and 36 s (bands at 97 k-points) on 16 vCPUs (AMD EPYC).", "PBEsol+U DFPT Γ-point phonons, permittivity and Born charges with their ground state (20 atoms, 64 k-points, further k-points of its own for the field's response, spin-polarised): 4.5 min on 16 vCPUs (Intel Xeon).", "Together these used 40 vCPU-hours."]}}